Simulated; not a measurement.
{"formula": "Cu2VO3(AsO4)", "space_group": "Cm", "property": "electric field gradients and quadrupole couplings", "method": {"name": "r²SCAN+U (U = 3 eV on Cu and 1 eV on V)", "program": "dft", "known_error": "In our tests on 74 crystals, none a known magnet or with a U, 83 quadrupole couplings lay typically 10% from the measured ones, but small ones can be far off, and in four salts with nearly degenerate d orbitals Fe's Mössbauer splittings were mostly 1.6 to 3 times too large."}, "notes": ["The gradients are for atoms at rest. Vzz is the tensor's principal value of largest size. A coupling is the size of eQVzz/h, for the isotope's tabulated quadrupole moment Q (Stone, IAEA, INDC(NDS)-0833, 2021). A site's number counts its element's sites in the structure's order.", "The gradients are those of the magnetic state, whose order, uneven filling of the orbitals or slight distortion can give a site a gradient or an asymmetry that the structure's symmetry forbids. Where it makes a site's atoms differ, the largest is given. An NQR line leaves out the hyperfine field of that order, which would split it.", "The remaining notes are on the crystal's structure and ground state.", "In our tests on ten oxides and oxychlorides of divalent Cu, the gap in r²SCAN with a U missed measured ones by 0.4 eV on average, and was from 1.0 too narrow to 0.4 too wide.", "r²SCAN+U can choose the wrong magnetic order, or give one to a crystal that really has none."], "caution": "Some of these results are doubtful; see the notes after them.", "structure": {"cell": {"a": 7.121, "b": 8.221, "c": 4.983, "beta": 110.54}, "sites": [["Cu", "4b", 0, 0.1851, 0], ["V", "2a", 0.3318, 0, 0.5382], ["As", "2a", 0.7569, 0, 0.356], ["O", "2a", 0.111, 0, 0.235], ["O", "2a", 0.5281, 0, 0.3986], ["O", "2a", 0.9323, 0, 0.6864], ["O", "4b", 0.2532, 0.3294, 0.1638], ["O", "4b", 0.3452, 0.1638, 0.7361]], "relaxed_in": "r²SCAN+U (U = 3 eV on Cu and 1 eV on V)", "starting_structure": "a calculated one from the Open Quantum Materials Database"}, "values": {"sites": {"Cu": {"Vzz_1e21_V_per_m2": 20.2, "asymmetry": 0.42, "Vzz_axis": "towards a neighbouring O", "isotope": "63Cu", "quadrupole_coupling_size_MHz": 107, "highest_NQR_line_MHz": 55.2}, "V": {"Vzz_1e21_V_per_m2": 4.27, "asymmetry": 0.1, "isotope": "51V", "quadrupole_coupling_size_MHz": 5.37, "highest_NQR_line_MHz": 1.15}, "As": {"Vzz_1e21_V_per_m2": 11.2, "asymmetry": 0.2, "isotope": "75As", "quadrupole_coupling_size_MHz": 84.1, "highest_NQR_line_MHz": 42.4}, "O1": {"Vzz_1e21_V_per_m2": -5.31, "asymmetry": 0.04, "isotope": "17O", "quadrupole_coupling_size_MHz": 3.29, "highest_NQR_line_MHz": 0.986}, "O2": {"Vzz_1e21_V_per_m2": 11.7, "asymmetry": 0.09, "isotope": "17O", "quadrupole_coupling_size_MHz": 7.23, "highest_NQR_line_MHz": 2.17}, "O3": {"Vzz_1e21_V_per_m2": 14.0, "asymmetry": 0.35, "isotope": "17O", "quadrupole_coupling_size_MHz": 8.68, "highest_NQR_line_MHz": 2.55}, "O4": {"Vzz_1e21_V_per_m2": 13.3, "asymmetry": 0.69, "isotope": "17O", "quadrupole_coupling_size_MHz": 8.21, "highest_NQR_line_MHz": 2.29}, "O5": {"Vzz_1e21_V_per_m2": 4.44, "asymmetry": 0.98, "isotope": "17O", "quadrupole_coupling_size_MHz": 2.75, "highest_NQR_line_MHz": 0.729}}}, "ground_state": {"method": "r²SCAN+U", "program": "dft", "energy_above_hull_meV_per_atom": 9, "magnetic_order": "antiferromagnetic"}, "notes_on_the_results": {"notes": ["By Löwdin's projections, Cu's d orbitals hold 9.21 electrons, and dxy + dx²−y² − (dxz + dyz)/2 − dz² is +0.70, with z along the axis of Vzz. These counts move charge from anions to cations, so they compare only between sites with like neighbours, and to about 0.03 electron. A positive imbalance makes Vzz more positive, but uneven p orbitals, which aren't counted, often outweigh it.", "Where the asymmetry is near 1, Vzz's sign and axis say little.", "The remaining notes are on the crystal's structure and ground state.", "The crystal's relaxation moved far from the starting structure.", "The electrons with a U may settle in several states, and this is the lowest that a search found in this cell."]}, "run_times": {"this_property": ["r²SCAN+U single point with electric field gradients (22 atoms, 144 k-points, spin-polarised): 72 s on 16 vCPUs (AMD EPYC).", "r²SCAN+U single point (22 atoms, 144 k-points, spin-polarised): 70 s on 16 vCPUs (AMD EPYC).", "Together these used 38 vCPU-minutes."]}}